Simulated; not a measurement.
{"formula": "CaMg2In", "space_group": "Pmmn", "property": "Bader charges", "method": {"name": "r²SCAN, with Bader's analysis of the density", "program": "our DFT code", "known_error": "In our tests on over 100 crystals, our DFT code's and VASP's mean charges of an element differed by 0.01 e in the median, and by about 0.3 e at most, in perchlorates, where our DFT code's match a calculation with all the electrons."}, "notes": ["A Bader charge is not an oxidation state: in a salt it's usually smaller, and in an alloy it also counts how the atoms share the space.", "Our own script averages the atoms' charges, and gives any maximum of the density on a bond between two like atoms of a non-metal or metalloid to those atoms.", "Electrons between the atoms, as in an electride, count as an atom's unless the density has a maximum there."], "values": {"mean_charges_e": {"Ca": 1.33, "Mg": 0.9, "In": -3.13}, "mean_basin_volumes_Å3": {"Ca": 16.7, "Mg": 15.2, "In": 58.6}}, "structure": {"origin_choice": 2, "cell": {"a": 4.897, "b": 6.227, "c": 6.94}, "sites": [["Ca", "2a", 0.25, 0.25, 0.0811], ["Mg", "4e", 0.25, 0.5009, 0.6304], ["In", "2b", 0.25, 0.75, 0.2468]], "relaxed_in": "r²SCAN", "starting_structure": "a calculated one from the Alexandria database"}, "ground_state": {"method": "r²SCAN", "program": "our DFT code", "energy_above_hull_meV_per_atom": 29, "magnetic_order": "none"}, "run_times": {"this_property": ["Our DFT code, r²SCAN single point with Bader charges (8 atoms, 420 k-points): 24 s on 4 vCPUs (AMD EPYC)."]}}